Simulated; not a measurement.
{"formula": "Ta3S4", "space_group": "C2/m", "property": "magnetic moments under pressure", "method": {"name": "r²SCAN, from cells of slightly less and more volume with the shape and atoms relaxed, at 0 K", "program": "dft", "known_error": "In our tests of r²SCAN on three strongly magnetic metals, the net moment's fall with pressure was within 12% of the measured one in two of them, but three times too small in YFe₂, and in 29 crystals whose d ln m/d ln V was 1 or more, another meta-GGA found no magnetic order in half, and typically differed by a factor of two in the rest."}, "notes": ["The values leave out spin–orbit coupling.", "The remaining notes are on the crystal's structure and ground state.", "The magnetic orders were compared without spin–orbit coupling, which is strong on Ta, and can change which is lowest."], "caution": "The crystal's structure or ground state is in some doubt; see the notes after the results.", "values": {"log_moment_slope_with_log_volume": 9.32, "hydrostatic_bulk_modulus_GPa": 121}, "structure": {"cell": {"a": 13.498, "b": 3.268, "c": 6.051, "beta": 113.87}, "sites": [["Ta", "2a", 0, 0, 0], ["Ta", "4i", 0.2586, 0, 0.3195], ["S", "4i", 0.1053, 0, 0.4416], ["S", "4i", 0.3622, 0, 0.0263]], "relaxed_in": "r²SCAN", "starting_structure": "a calculated one from the Alexandria database"}, "ground_state": {"method": "r²SCAN", "program": "dft", "energy_above_hull_meV_per_atom": 85, "magnetic_order": "antiferromagnetic"}, "notes_on_the_results": {"notes": ["With 2% less and more volume (steps of 0.02 in ln V), and the shape and atoms relaxed, in the same magnetic order, the pressure changes by +2.57 and −2.27 GPa, which is a bulk modulus of 121 GPa. Each 1% of volume changes a by 0.33%, b by 0.42% and c by 0.32%, and the angles too.", "The integral of the spin density's size, which is 0.12 μB per atom, changes by −19.31% when squeezed and by +17.95% when stretched, so d ln m/d ln V is 9.32.", "The remaining notes are on the crystal's structure and ground state.", "Another structure of this formula, one built by analogy with a form of Nb₃S₄, in space group P6_3/m, lies 62 meV per atom below the crystal.", "Only some starts reach its moments, and DFT often gives such a metal moments that the real one lacks, so this one's may not be real."]}, "run_times": {"this_property": ["r²SCAN relaxation in a fixed cell, 9 runs (14 atoms, 392 k-points, spin-polarised): from 29 s (3 steps) to 2.2 min (6 steps) on 16 vCPUs, summing to 15 min."]}}